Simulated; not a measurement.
{"formula": "Na3UV2S6", "space_group": "C2/m", "property": "Bader charges", "method": {"name": "r²SCAN, with Bader's analysis of the density", "program": "our DFT code", "known_error": "In our tests on over 100 crystals, our DFT code's and VASP's mean charges of an element differed by 0.01 e in the median, and by about 0.3 e at most, in perchlorates, where our DFT code's match a calculation with all the electrons."}, "notes": ["A Bader charge is not an oxidation state: in a salt it's usually smaller, and in an alloy it also counts how the atoms share the space.", "Our own script averages the atoms' charges, and gives any maximum of the density on a bond between two like atoms of a non-metal or metalloid to those atoms.", "The values leave out spin–orbit coupling.", "The remaining notes are on the crystal's structure and ground state.", "A partly filled 5f shell has several states in r²SCAN, and a calculation can end in one that is up to 0.1 eV per atom above the lowest, with another gap and another ranking of the magnetic orders.", "The ground state's moments on uranium are the spins alone, without the orbital moments that spin–orbit coupling brings. The real moments on uranium, and their order, may be quite different, or they may vanish.", "r²SCAN puts the filled 5f levels of uranium too high and the empty ones too low, so the real gap may be much wider than r²SCAN's.", "r²SCAN can choose the wrong magnetic order, or give one to a crystal that really has none."], "caution": "The crystal's structure or ground state is in some doubt; see the notes after the results.", "values": {"mean_charges_e": {"Na": 0.86, "U": 2.11, "V": 1.4, "S": -1.25}, "mean_basin_volumes_Å3": {"Na": 9.0, "U": 18.7, "V": 10.9, "S": 28.3}}, "structure": {"cell": {"a": 6.437, "b": 11.147, "c": 6.951, "beta": 108.06}, "sites": [["Na", "2a", 0, 0, 0], ["Na", "4g", 0, 0.3354, 0], ["U", "2d", 0, 0.5, 0.5], ["V", "4h", 0, 0.1668, 0.5], ["S", "4i", 0.2213, 0, 0.7153], ["S", "8j", 0.2471, 0.3247, 0.7149]], "relaxed_in": "r²SCAN", "starting_structure": "a calculated one from the Alexandria database"}, "ground_state": {"method": "r²SCAN", "program": "our DFT code", "energy_above_hull_meV_per_atom": 0, "magnetic_order": "ferromagnetic", "kind_of_order_is_decided_in_this_method": false}, "notes_on_the_results": {"notes": ["The remaining notes are on the crystal's structure and ground state.", "The magnetic order is undecided, since the lowest states are too close to rank with confidence."]}, "run_times": {"this_property": ["Our DFT code, r²SCAN single point with Bader charges (12 atoms, 192 k-points, spin-polarised): 3.2 min on 16 vCPUs (Intel Xeon)."]}}